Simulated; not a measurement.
{"formula": "Y5Ga6", "space_group": "Cmmm", "property": "magnetic moments under pressure", "method": {"name": "r²SCAN, from cells of slightly less and more volume with the shape and atoms relaxed, at 0 K", "program": "dft", "known_error": "In our tests of r²SCAN on three strongly magnetic metals, the net moment's fall with pressure was within 12% of the measured one in two of them, but three times too small in YFe₂, and in 29 crystals whose d ln m/d ln V was 1 or more, another meta-GGA found no magnetic order in half, and typically differed by a factor of two in the rest."}, "caution": "The crystal's structure or ground state is in some doubt; see the notes after the results.", "structure": {"cell": {"a": 4.097, "b": 29.057, "c": 4.269}, "sites": [["Y", "2a", 0, 0, 0], ["Y", "4i", 0, 0.3843, 0], ["Y", "4j", 0, 0.1977, 0.5], ["Ga", "4i", 0, 0.2774, 0], ["Ga", "4j", 0, 0.0903, 0.5], ["Ga", "4j", 0, 0.4585, 0.5]], "relaxed_in": "r²SCAN", "starting_structure": "a guess, made by putting other elements into another crystal's structure, and relaxing or resizing it with learned potentials"}, "values": {"log_moment_slope_with_log_volume": -1.06, "hydrostatic_bulk_modulus_GPa": 73.6}, "ground_state": {"method": "r²SCAN", "program": "dft", "energy_above_hull_meV_per_atom": 2, "magnetic_order": "ferromagnetic", "kind_of_order_is_decided_in_this_method": false}, "notes_on_the_results": {"notes": ["With 2% less and more volume (steps of 0.02 in ln V), and the shape and atoms relaxed, in the same magnetic order, the pressure changes by +1.53 and −1.41 GPa, which is a bulk modulus of 73.6 GPa. Each 1% of volume changes a by 0.28%, b by 0.29% and c by 0.43%.", "The integral of the spin density's size, which is 0.14 μB per atom, changes by +2.13% when squeezed and by −2.11% when stretched, so d ln m/d ln V is −1.06. The net moment changes by +0.032 and −0.031 μB per formula unit.", "The remaining notes are on the crystal's structure and ground state.", "The magnetic order is undecided, since a rougher run with opposed spins, which are slight within the atomic spheres, ended near or below parallel spins and wasn't followed up. DFT often gives a metal weak moments that the real one lacks, so this one's may not be real."]}, "run_times": {"this_property": ["r²SCAN relaxation in a fixed cell, 6 runs (11 atoms, 480 k-points, spin-polarised): from 38 s (2 steps) to 1.8 min (3 steps) on 16 vCPUs, summing to 6.8 min."]}}